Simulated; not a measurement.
{"material": "A free film of polar orthorhombic (Pca2₁) HfO2 with (100) faces, 6 layers of cations thick, in a 1×2 cell, at its crystal's own lattice, bare, doped with 1 × (1 Si for Hf) in the cell", "series": ["A free film of HfO2, 6 layers of cations thick, with 4 in each, at its crystal's own lattice, doped with 1 × (1 Si for Hf) in the cell. What changes is the phase and its face.", "A free film of a compound in the phase polar orthorhombic (Pca2₁) with (100) faces, 6 layers of cations thick, in a 1×2 cell, at its crystal's own lattice, bare, doped with 1 × (1 Si for the host's cation) in the cell. What changes is the compound.", "A free film of polar orthorhombic (Pca2₁) HfO2 with (100) faces, 6 layers of cations thick, in a 1×2 cell, at its crystal's own lattice, bare, doped with 1 × (a dopant's neutral group) in the cell. What changes is the dopant."], "method": "Plane-wave PAW DFT in VASP 6.6.1, with static nuclei and a 600 eV cutoff, on a neutral periodic film of Hf23SiO48 with 14 Å of vacuum and a dipole correction. It was cut from the crystal's r²SCAN+rVV10 structure (indexed on a cell of 5.225, 5.015 and 5.038 Å at 90.0°, 90.0° and 90.0°), with a face of 5.015 × 10.076 Å at 90.0°. Energies are on a 2×1 k-mesh that is shifted off Γ. Levels are on a 2×1 one with Γ, which can miss a band's edge, and so are HSE06's energies, as differences from r²SCAN+rVV10's. One-shot HSE06 is HSE06's energy and levels on r²SCAN+rVV10's orbitals, without self-consistency. There is no vibrational energy, substrate or electrode. The cell has 24 cation sites, 4 in each layer, so the dopants aren't dilute. At each depth the learned potential PET-MAD, with an electrostatic term of ours, searched their sites and surroundings, from the undoped film's r²SCAN+rVV10 structure. The dopants stay in the named layers of cations, or for an anion beside them, and anything that only balances their charge may lie about a layer further. The middle is only 2 layers under a face's, so it isn't the bulk. It is both central layers, which dopants may share, so the sign of the vacuum's step there can depend on which the search took. r²SCAN+rVV10 relaxed the lowest few, with every atom free and steps from PET-MAD, and the other functionals' values are single points on the lowest that keeps the phase, or failing that the lowest. For the solution energy the undoped film takes up 1 cation of α-cristobalite and gives off 1 cation of monoclinic HfO2. By our own mark, a doped film keeps its phase if the bonds of the half of its cations that lie furthest from the dopants are, as vectors, within 0.16 Å of the undoped film's on average.", "known_errors": ["r²SCAN+rVV10's segregation energies, against 4 estimated from annealed surfaces (Y in ZrO2 and Al2O3, Ca in MgO and Mg in Al2O3): 143% off on average (our mark is 50%), and 3 are too large in size; 4 of 4 have the right sign. This missed our marks. Their trends across dopants, and the solution energies, are unchecked.", "The crystals' ionisation energies in HSE06, one-shot or self-consistent, against 9 from photoemission on oxides and GaN: 7% off on average (our mark is 10%), and 3 are too large in size; the changes between them are 71% off (mark 50%), and 24 of 27 go the right way. This missed our marks.", "A search with twice the effort, from another seed, found a lower form, by over 0.05 eV a cell, in 3 of 35 of the dopants' depths that keep their phase. The largest gain was 1.05 eV a cell, or 70% of their mean solution energy.", "In PBEsol, Quantum ESPRESSO's energies for each area differ from VASP's by 1.1% on average, in 82 of our bare films.", "On average over the 348 of our bare HfO2 films that had both, one-shot HSE06 differs from self-consistent HSE06 by 0.3% in the energy for each area, +0.05 eV (+0.6%) in the ionisation energy and +0.13 eV (+2.5%) in the gap.", "Another code, our DFT code, with its own PAW files, puts the polar, antipolar and tetragonal crystals' r²SCAN+rVV10 energies over the monoclinic's within 2.1 meV per cation of VASP's, and within 3.5%.", "A dopant's own empty level may be further off. One-shot gaps are wider than self-consistent ones by 10% in TiO2, 32% in CeO2, and within 5% of them in our other compounds that had both.", "A doped film often has several nearly tied forms, and which is lowest can change the vacuum's step by 1 eV, or as much as its whole size."], "doubts": ["Some of these results are doubtful; see the notes after them."], "thickness_at_the_crystal's_density_nm": 1.57, "segregation_energy_eV_per_Si": {"about": "The film's energy with the dopants there, over that with them in its middle.", "in the top layer": {"r²SCAN+rVV10": -0.33, "r²SCAN": -0.186, "PBEsol": -0.135, "LDA": -0.083, "one-shot HSE06": 0.028, "methods_agree_on_the_sign": "too close to tell"}, "in the second layer": {"r²SCAN+rVV10": 0.107, "r²SCAN": 0.182, "PBEsol": 0.199, "LDA": 0.25, "one-shot HSE06": 0.306, "methods_agree_on_the_sign": "yes"}}, "about_the_edges": "Against the vacuum beside each face. The film's own edges are its last filled and first empty levels, wherever in the film they lie.", "the_undoped_film's_own_edges_eV": {"r²SCAN+rVV10": {"top": {"ionisation_energy": 7.66, "electron_affinity": 3.38}, "bottom": {"ionisation_energy": 7.66, "electron_affinity": 3.38}, "gap": 4.29}, "one-shot HSE06": {"top": {"ionisation_energy": 8.44, "electron_affinity": 2.91}, "bottom": {"ionisation_energy": 8.43, "electron_affinity": 2.9}, "gap": 5.53}}, "about_the_sites": "Coordinations are Hoppe's effective ones, with their weighted bond lengths, and charges are Bader's.", "with_the_dopants": {"in the top layer": {"search": "PET-MAD relaxed 180 starts, of which 6 left the phase, and r²SCAN+rVV10 relaxed 3. Of PET-MAD's starts, 6 came from the forms that like dopants or hosts take. The others ended -0.37 (out of the phase) and +0.15 eV from this one.", "r²SCAN+rVV10_change_in_the_bonds_far_from_them_A": 0.02, "that_change_in_each_layer_from_the_top_A": [0.27, 0.19, 0.05, 0.02, 0.02, 0.01], "solution_energy_eV_per_Si": {"r²SCAN+rVV10": -0.104, "r²SCAN": 0.016, "PBEsol": -0.01, "LDA": -0.044, "one-shot HSE06": 0.201, "methods_agree_on_the_sign": "no"}, "change_from_the_undoped_film_in_the_top's_vacuum_over_the_bottom's_eV": {"r²SCAN+rVV10": -0.04, "r²SCAN": -0.04, "PBEsol": -0.03, "LDA": -0.04}, "the_film's_own_edges_eV": {"r²SCAN+rVV10": {"top": {"ionisation_energy": 7.56, "electron_affinity": 3.33}, "bottom": {"ionisation_energy": 7.6, "electron_affinity": 3.37}, "gap": 4.24}, "one-shot HSE06": {"top": {"ionisation_energy": 8.35, "electron_affinity": 2.85}, "bottom": {"ionisation_energy": 8.39, "electron_affinity": 2.89}, "gap": 5.5}}, "r²SCAN+rVV10_sites": [{"what": "Si", "depth_under_the_top_layer_A": 0.0, "coordination": 4.0, "bond_A": 1.675, "bader_charge_e": 3.18}]}, "in the second layer": {"search": "PET-MAD relaxed 180 starts, of which 79 left the phase, and r²SCAN+rVV10 relaxed 4. Of PET-MAD's starts, 6 came from the forms that like dopants or hosts take. The others ended -0.18 (out of the phase), +0.00 and +0.06 eV from this one.", "r²SCAN+rVV10_change_in_the_bonds_far_from_them_A": 0.08, "that_change_in_each_layer_from_the_top_A": [0.36, 0.53, 0.24, 0.12, 0.07, 0.04], "solution_energy_eV_per_Si": {"r²SCAN+rVV10": 0.333, "r²SCAN": 0.384, "PBEsol": 0.325, "LDA": 0.289, "one-shot HSE06": 0.479, "methods_agree_on_the_sign": "yes"}, "change_from_the_undoped_film_in_the_top's_vacuum_over_the_bottom's_eV": {"r²SCAN+rVV10": -0.2, "r²SCAN": -0.2, "PBEsol": -0.2, "LDA": -0.2}, "the_film's_own_edges_eV": {"r²SCAN+rVV10": {"top": {"ionisation_energy": 7.48, "electron_affinity": 3.17}, "bottom": {"ionisation_energy": 7.67, "electron_affinity": 3.37}, "gap": 4.3}, "one-shot HSE06": {"top": {"ionisation_energy": 8.25, "electron_affinity": 2.7}, "bottom": {"ionisation_energy": 8.45, "electron_affinity": 2.9}, "gap": 5.55}}, "r²SCAN+rVV10_sites": [{"what": "Si", "depth_under_the_top_layer_A": 2.6, "coordination": 4.0, "bond_A": 1.661, "bader_charge_e": 3.21}]}, "in the middle": {"search": "PET-MAD relaxed 70 starts, of which 70 left the phase, and r²SCAN+rVV10 relaxed 3. Of PET-MAD's starts, 6 came from the forms that like dopants or hosts take. None kept it in PET-MAD's first search, so one of DFT's starts had the dopants simply put in the undoped film. The others ended +0.20 (out of the phase) and +0.31 (out of the phase) eV from this one.", "r²SCAN+rVV10_change_in_the_bonds_far_from_them_A": 0.52, "that_change_in_each_layer_from_the_top_A": [0.49, 0.51, 0.8, 0.59, 0.65, 0.29], "solution_energy_eV_per_Si": {"r²SCAN+rVV10": 0.226, "r²SCAN": 0.202, "PBEsol": 0.126, "LDA": 0.039, "one-shot HSE06": 0.173, "methods_agree_on_the_sign": "yes"}, "change_from_the_undoped_film_in_the_top's_vacuum_over_the_bottom's_eV": {"r²SCAN+rVV10": -0.09, "r²SCAN": -0.09, "PBEsol": -0.09, "LDA": -0.09}, "the_film's_own_edges_eV": {"r²SCAN+rVV10": {"top": {"ionisation_energy": 7.59, "electron_affinity": 3.33}, "bottom": {"ionisation_energy": 7.68, "electron_affinity": 3.43}, "gap": 4.25}, "one-shot HSE06": {"top": {"ionisation_energy": 8.36, "electron_affinity": 2.88}, "bottom": {"ionisation_energy": 8.45, "electron_affinity": 2.97}, "gap": 5.48}}, "r²SCAN+rVV10_sites": [{"what": "Si", "depth_under_the_top_layer_A": 7.91, "coordination": 4.0, "bond_A": 1.657, "bader_charge_e": 3.21}]}}, "r²SCAN+rVV10_structure_with_the_dopants_in_the_top_layer": {"cell_A": [[5.015, 0.0, 0.0], [0.0, 10.076, 0.0], [0.0, 0.0, 29.3]], "fractional_positions": {"O": "0.4945 0.9725 0.7606; 0.0222 0.2586 0.7554; 0.4825 0.5278 0.7487; 0.0406 0.7311 0.7465; 0.9574 0.0167 0.7027; 0.5229 0.2306 0.6994; 0.0509 0.5221 0.6957; 0.4481 0.7200 0.6889; 0.4791 0.9828 0.6734; 0.9831 0.2748 0.6650; 0.5734 0.4629 0.6641; 0.9200 0.7911 0.6590; 0.0523 0.0437 0.6110; 0.0655 0.5496 0.6075; 0.5244 0.2465 0.6006; 0.5199 0.7485 0.5946; 0.5242 0.9980 0.5851; 0.5274 0.5020 0.5808; 0.0571 0.3001 0.5718; 0.0514 0.7972 0.5695; 0.9323 0.0520 0.5212; 0.9327 0.5481 0.5187; 0.4618 0.2504 0.5069; 0.4625 0.7519 0.5040; 0.4608 0.0011 0.4951; 0.4627 0.5012 0.4933; 0.9340 0.2997 0.4804; 0.9340 0.8004 0.4801; 0.0568 0.0496 0.4305; 0.0574 0.5487 0.4293; 0.5294 0.2502 0.4167; 0.5299 0.7508 0.4153; 0.5268 0.9998 0.4037; 0.5266 0.4999 0.4029; 0.0557 0.2971 0.3909; 0.0559 0.7971 0.3907; 0.9462 0.0407 0.3391; 0.9469 0.5400 0.3384; 0.4716 0.2488 0.3284; 0.4720 0.7490 0.3277; 0.4759 0.9973 0.3094; 0.4765 0.4974 0.3089; 0.9520 0.2828 0.3014; 0.9528 0.7824 0.3014; 0.0012 0.0120 0.2462; 0.0015 0.5119 0.2457; 0.4898 0.2446 0.2399; 0.4906 0.7452 0.2394", "Hf": "0.2638 0.1108 0.7312; 0.7381 0.8582 0.7215; 0.7751 0.3820 0.7213; 0.7338 0.1205 0.6443; 0.7344 0.6229 0.6358; 0.2566 0.3828 0.6310; 0.2485 0.8721 0.6296; 0.2611 0.1260 0.5528; 0.2613 0.6258 0.5477; 0.7274 0.8775 0.5395; 0.7345 0.3746 0.5394; 0.7310 0.1257 0.4614; 0.7321 0.6264 0.4597; 0.2607 0.3751 0.4495; 0.2622 0.8756 0.4494; 0.2570 0.1266 0.3706; 0.2573 0.6267 0.3698; 0.7330 0.8747 0.3597; 0.7342 0.3748 0.3596; 0.7376 0.1286 0.2777; 0.7379 0.6288 0.2772; 0.2543 0.8720 0.2715; 0.2531 0.3722 0.2714", "Si": "0.2564 0.6232 0.7246"}}, "notes_on_the_results": {"doubts": ["The film with the dopants in the top layer is only metastable. Another, in which the bonds far from them change by 0.48 Å, lies 0.37 eV a cell lower in r²SCAN+rVV10. No barrier towards the lower film was calculated, so this one may only rest on a shoulder on the way there.", "The film with the dopants in the second layer is only metastable. Another, in which the bonds far from them change by 0.36 Å, lies 0.18 eV a cell lower in r²SCAN+rVV10. No barrier towards the lower film was calculated, so this one may only rest on a shoulder on the way there.", "No film that was relaxed with the dopants in the middle keeps its phase: the bonds far from them change by 0.52 Å. So the values there, and the segregation energies that count from them, include that rearrangement of the film, and depend on the search.", "The undoped film may have such a lower form too, whether or not its own record has found one, so this doesn't show that the dopants cause it."]}, "run_times": ["a crystal's r²SCAN+rVV10 relaxation in VASP, with steps from PET-MAD, 2 runs (12 atoms): 430 to 447 s each on 8 vCPUs (AMD EPYC).", "a search of the faces with the learned potential PET-MAD, 4 runs (36 to 72 atoms): 100 to 260 s each on 16 vCPUs (AMD EPYC, Intel Xeon).", "a film's r²SCAN+rVV10 relaxation in VASP, with steps from PET-MAD, 18 runs (36 to 72 atoms): 538 to 2,184 s each on 16 vCPUs (AMD EPYC, Intel Xeon).", "a search of the dopants' sites with the learned potential PET-MAD, 6 runs (72 atoms): 180 to 419 s each on 32 vCPUs (AMD EPYC).", "a search of the dopants' sites with the learned potential PET-MAD, 6 runs (72 atoms): 67 to 142 s each on 8 vCPUs (AMD EPYC, Intel Xeon).", "a film's single points in VASP, in r²SCAN+rVV10, r²SCAN, PBEsol and the LDA, with Bader's charges by critic2, 4 runs (72 atoms): 1,090 to 1,941 s each on 16 vCPUs (AMD EPYC, Intel Xeon).", "a film's one-shot HSE06 single point in VASP, after one in r²SCAN+rVV10, 4 runs (72 atoms): 740 to 925 s each on 16 vCPUs (AMD EPYC).", "a crystal's single points in VASP, in r²SCAN+rVV10, r²SCAN, PBEsol and the LDA, with Bader's charges by critic2, 2 runs (12 to 24 atoms): 203 to 468 s each on 8 vCPUs (AMD EPYC).", "a crystal's one-shot HSE06 single point in VASP, after one in r²SCAN+rVV10, 3 runs (12 to 24 atoms): 104 to 284 s each on 8 vCPUs (AMD EPYC).", "a crystal's r²SCAN+rVV10 relaxation in VASP, with steps from PET-MAD (12 atoms): 473 s on 16 vCPUs (AMD EPYC).", "a crystal's single points in VASP, in r²SCAN+rVV10, r²SCAN, PBEsol and the LDA, with Bader's charges by critic2 (12 atoms): 176 s on 16 vCPUs (AMD EPYC)."]}